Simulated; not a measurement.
{"reaction": "[Co(C₆H₄O₂)(H₂O)₄] + C₆H₄O₂²⁻ ⇌ [Co(C₆H₄O₂)₂]²⁻ + 4 H₂O", "what": "Binding of C₆H₄O₂²⁻, to give Co(II) with 2 × catecholate, at a net charge of −2", "ligand": {"name": "catecholate", "as_a_neutral_molecule": "C₆H₆O₂", "SMILES_without_its_movable_protons,_and_with_its_donors_numbered": "[O-:1]c1ccccc1[O-:2]"}, "about": "An equilibrium in water at 25 °C and infinite dilution, of the sort that decides what wet etches, cleans and polishes dissolve and keep in solution. A complex here has one central atom, and is given in its lowest form found, with whatever number of bound waters that has. Ions and ligands are crossed to fill series, so many of these species would really precipitate, polymerise or react further, or form too slowly to be seen, and none of that is considered.", "series": ["Binding of C₆H₄O₂²⁻, to give M(II) with 2 × catecholate, at a net charge of −2", "Binding of L, with a charge of −2, to give Co(II) with 2 × L, at a net charge of −2", "Binding of C₆H₄O₂²⁻, to give Co(II) with n × catecholate, at a net charge of +2 − 2n"], "method": {"solvent": "There are two models of the water, both inside a continuum. The fuller one gives each solute 12 explicit outer waters, beyond any that are bound to its centre. The other has no outer waters. The continuum has no hydrogen bonds, and hydrates small or highly charged ions too weakly, so without outer waters a reaction that neutralises charge is often too favourable by many powers of ten.", "structures": "The learned potential OrbMol-v2, with a cheap continuum and corrections from DFT, searched the number of bound waters, the donors, the protons' places, the shape and the conformation. The lowest forms were then relaxed in B3LYP-D4 by PySCF, in C-PCM water with SMD's radii, with def2-SVP on H to F, def2-TZVP on heavier atoms (less the main groups' f functions), and diffuse functions on N, chalcogens and halogens. They were ranked by their free energy in ωB97M-V, the main method, less 8 kJ/mol for each bound water, which is our estimate of its gain from outer waters. The lowest was given outer waters, as were any close second and any likely form with one or two more bound waters, which may last only among outer ones. The lowest of those was then taken, by that method and the potential's vibrations, or by DFT's own where those were in doubt. It's used in every method. The model with no outer waters uses the form from which that cluster was begun, which needn't be its own lowest. Except under its clusters, a species is described below as it is with no outer waters.", "outer_waters": "The learned potential searched about 250 arrangements of the outer waters on that form, and B3LYP-D4 relaxed the whole of the likeliest cluster in which the solute keeps its protons and ligands. Its vibrations are from one-sided differences of DFT's forces, less the potential's estimate of their anharmonic error. A solute X has the chemical potential of X(H₂O)₁₂, less that of (H₂O)₁₂ at a twelfth of the liquid's concentration. One minimum so stands for the liquid's many arrangements. Bound waters may come off as it relaxes, which leaves more than 12 outer ones, and those further ones are subtracted at water's own chemical potential. The solute's conformation isn't searched again among the waters, so it may keep an inner hydrogen bond that they would really open. A free ligand, or an ion with only water's ligands, usually has the mean of two or three independent searches. Any CCSD(T) value with outer waters is ωB97M-V's, plus what CCSD(T) changes in the reaction without them, in which each proton is for this counted as H₃O⁺ less H₂O. There is none if a species has another form among the waters.", "free_energies": "All methods share the terms for nuclear motion: a rigid rotor with B3LYP-D4's unscaled harmonic vibrations, from differences of its forces, with Grimme's free-rotor entropy for modes under about 100 cm⁻¹. Small imaginary wavenumbers, which waters' nearly free turns often give, count as real. The terms include the spin's multiplicity and the symmetry number, which for a complex and its clusters is that of its donors on the nearest ideal polyhedron, halved if it's chiral and its ligand isn't. A linear complex has the whole molecule's, if that is larger. Other forms, conformers and orbital degeneracy aren't counted. Solutes are at 1 mol/L, and water is the pure liquid.", "stand_ins": "So it searched again, with a closed-shell element standing in for the centre, for the forms and outer waters of [Co(C₆H₄O₂)₂]²⁻. DFT relaxed both results with the real element, and the second was taken if it was clearly lower or a new form.", "energies": "Final energies are single points by PySCF, in the def2-TZVPD basis with density fitting, in SMD's continuum of water at 25 °C, with SMD18's radii for Br and I and at least 2 Å for each metal. Elements past Kr have def2's scalar-relativistic core potentials, and there is no other relativity, no spin–orbit coupling and no counterpoise correction. The second continuum is C-PCM, with 1.2 times the van der Waals radii (1.32 Å for H, and at least 2.4 Å for metals) and no surface tensions. The values in a vacuum are on the same structures. There most ions with two or more negative charges don't bind their last electrons, which only the basis holds in. Open shells are unrestricted. Several fillings of the centre's open shell were tried where its levels lie close.", "water": "With outer waters, a water molecule's chemical potential is the step from (H₂O)₁₂ to (H₂O)₁₃, by the means of about 16 searches of each. Without them, it's that of one molecule in the continuum, at 55.34 mol/L.", "properties": "Charges, spins and Wiberg's bond orders are of ωB97M-V's orbitals in SMD, in intrinsic atomic orbitals that are built on the free atoms' Hartree–Fock orbitals. The frontier levels are that calculation's too, where the lowest empty one is often a diffuse state, and the dipole is about the centre of mass.", "tests": "Of 464 species that were searched again with twice the starts, 13 came out over 14 kJ/mol lower with outer waters, which is 2.5 powers of ten in a constant, and 13 as much higher. The largest fall was 25 kJ/mol. Of 925 searches of outer waters on ions that had several, 1 ended over 25 kJ/mol above their middle one, or the lower of two. Such a stray is left out, but wouldn't be noticed in a complex with a ligand, which nearly always has only one. In 189 reactions with no outer waters, ωB97M-V/def2-QZVPPD was 2.9 kJ/mol from the main method on average (4.2% of their free energies' mean size). In 189 reactions with no outer waters, ωB97M-V by Psi4 was 0.9 kJ/mol from the main method on average (1.3% of their free energies' mean size).", "runs": "The runs below include those on rival forms, whose warnings needn't apply to the forms that are used."}, "results": [{"model": "with 12 outer waters", "equation": "[Co(C₆H₄O₂)(H₂O)₄] + C₆H₄O₂²⁻ ⇌ [Co(C₆H₄O₂)₂]²⁻ + 4 H₂O", "known_error": "Against 553 binding constants that were measured, or follow from measured constants, ωB97M-V's values with 12 outer waters were 2.5 powers of ten off on average (50% of their mean size), with a mean error of +1.8. The other methods' average misses were: PBE0-D3(BJ) 3.3, r²SCAN-D4 2.9, CCSD(T) 2.5 (on 131). Between like-charged cases that differ only in the ion or the ligand, the 2741 changes were off by 67% of their measured mean size, and 92% of the 1754 of a power of ten or more had the right sign. Within one oxidation state, the 2708 changes were off by 67% of their measured mean size, and 92% of the 1736 of a power of ten or more had the right sign. The check of ωB97M-V, whose marks were 2 powers of ten, 50% and 85%, was missed. For the 172 with a ligand that we class, like this one, as binding by two donors, the mean error was +2.3, with a standard deviation of 1.8. For the 9 with this case's charges, the mean error was +1.2, with a standard deviation of 2.5. For the 52 with this ion, the mean error was +2.8, with a standard deviation of 2.4. For the 9 with this ligand, the mean error was +2.7, with a standard deviation of 2.2.", "scatter": "Independent searches of one solute's outer waters scatter by about 6 kJ/mol, which here is a standard deviation of about 1.5 in the value.", "log₁₀ K of binding": {"ωB97M-V": 3.4, "PBE0-D3(BJ)": 6.5, "r²SCAN-D4": 3.3}, "agreement": "The 3 methods agree in sign, and span 3.2, or 94% of ωB97M-V's value. They share the structures and the model of the water, whose errors aren't in that spread."}, {"model": "with no outer waters", "equation": "[Co(C₆H₄O₂)(H₂O)₄] + C₆H₄O₂²⁻ ⇌ [Co(C₆H₄O₂)₂]²⁻ + 4 H₂O", "known_error": "Against 553 binding constants that were measured, or follow from measured constants, ωB97M-V's values with no outer waters were 9.3 powers of ten off on average (185% of their mean size), with a mean error of +9.3. The other methods' average misses were: PBE0-D3(BJ) 10.0, r²SCAN-D4 10.1, LC-ωPBE-D3(BJ) 10.4, CCSD(T) 9.1 (on 188). Between like-charged cases that differ only in the ion or the ligand, the 2741 changes were off by 121% of their measured mean size, and 93% of the 1754 of a power of ten or more had the right sign. Within one oxidation state, the 2708 changes were off by 120% of their measured mean size, and 93% of the 1736 of a power of ten or more had the right sign. The check of ωB97M-V, whose marks were 2 powers of ten, 50% and 85%, was missed. For the 172 with a ligand that we class, like this one, as binding by two donors, the mean error was +9.8, with a standard deviation of 4.6. For the 9 with this case's charges, the mean error was +9.2, with a standard deviation of 4.6. For the 52 with this ion, the mean error was +7.8, with a standard deviation of 5.1. For the 9 with this ligand, the mean error was +15.7, with a standard deviation of 6.3.", "log₁₀ K of binding": {"ωB97M-V": 21.2, "PBE0-D3(BJ)": 22.5, "r²SCAN-D4": 21.1, "LC-ωPBE-D3(BJ)": 24.2}, "agreement": "The 4 methods agree in sign, and span 3.1, or 15% of ωB97M-V's value. They share the structures and the model of the water, whose errors aren't in that spread.", "in_another_continuum": {"ωB97M-V in C-PCM": 28.6}}], "free_energy's_parts_kJ_per_mol": {"ωB97M-V energy in a vacuum": -428.9, "ωB97M-V SMD solvation": 364.3, "B3LYP-D4 nuclear motion, with spin and symmetry": -56.4, "total with no outer waters": -121.0, "ωB97M-V change to the model with outer waters": 101.3, "total with 12 outer waters": -19.7}, "species": [{"species": "[Co(C₆H₄O₂)(H₂O)₄]", "spin": "quartet", "spins_tried": ["quartet"], "ωB97M-V_⟨S²⟩": 3.755, "coordination_number": 6, "shape": "octahedral", "opposite_each_other": ["H₂O and H₂O", "H₂O and phenolic O of C₆H₄O₂", "H₂O and phenolic O of C₆H₄O₂"], "bonds_to_the_centre": [{"donor": "phenolic O of C₆H₄O₂", "B3LYP-D4_lengths_Å": [2.014, 2.022], "ωB97M-V_bond_orders": [0.25, 0.25]}, {"donor": "H₂O", "B3LYP-D4_lengths_Å": [2.172, 2.176, 2.188, 2.248], "ωB97M-V_bond_orders": [0.13, 0.13, 0.14, 0.12]}], "ωB97M-V_charges_e": {"Co": 1.39, "C₆H₄O₂": -1.68, "H₂O, on average": 0.07}, "ωB97M-V_spin_on_the_centre": 2.77, "most_positive_proton": {"on": "O", "ωB97M-V_charge_e": 0.43, "B3LYP-D4_bond_length_Å": 0.97}, "ωB97M-V_levels_eV": {"highest filled": -6.999, "lowest empty": 0.555}, "ωB97M-V_dipole_D": 19.25, "ωB97M-V_SMD_solvation_energy_kJ_per_mol": -255.3, "B3LYP-D4_zero_point_energy_kJ_per_mol": 479.2, "symmetry_number": 2, "searched": {"relaxations by the learned potential": 704, "constitutions ranked by DFT": 83, "forms that DFT began to relax": 26}, "other_forms": [{"form": "[Co(C₆H₄O₂)(H₂O)₃]", "spin": "quartet", "shape": "trigonal bipyramidal", "donors": {"phenolic O of C₆H₄O₂": 2, "H₂O": 3}, "free_energy_above_it_with_no_outer_waters_kJ_per_mol": {"ωB97M-V": -0.8, "PBE0-D3(BJ)": -4.9, "r²SCAN-D4": 0.7, "LC-ωPBE-D3(BJ)": -6.7}}, {"form": "[Co(C₆H₅O₂)(OH)(H₂O)₂]", "spin": "quartet", "shape": "trigonal bipyramidal", "donors": {"phenolic O of C₆H₅O₂": 1, "phenolic OH of C₆H₅O₂": 1, "OH": 1, "H₂O": 2}, "the_ligands'_movable_protons_are_on": {"phenolic O, bound to the centre": 1}, "free_energy_above_it_with_no_outer_waters_kJ_per_mol": {"ωB97M-V": 14.4, "PBE0-D3(BJ)": 11.3, "r²SCAN-D4": 16.6, "LC-ωPBE-D3(BJ)": 5.1}}], "forms_compared_with_outer_waters": {"about": "Each is from its own search, and as DFT left it. Their free energies are by ωB97M-V and the learned potential's vibrations, and are unsure by about 10 kJ/mol. ", "forms": [{"form": "[Co(C₆H₄O₂)(H₂O)₄]", "spin": "quartet", "shape": "octahedral", "donors": {"phenolic O of C₆H₄O₂": 2, "H₂O": 4}, "free_energy_kJ_per_mol": 0}, {"form": "[Co(C₆H₄O₂)(H₂O)₃]", "spin": "quartet", "shape": "trigonal bipyramidal", "donors": {"phenolic O of C₆H₄O₂": 2, "H₂O": 3}, "free_energy_kJ_per_mol": 32}]}, "its_clusters_with_outer_waters": [{"hydrogen_bonds_given_to_the_outer_waters": 8, "hydrogen_bonds_taken_from_them": 5, "ωB97M-V_charge_on_them_e": 0.08, "B3LYP-D4_bonds_to_the_centre_Å": {"phenolic O of C₆H₄O₂": [2.069, 2.07], "H₂O": [2.149, 2.16, 2.164, 2.198]}, "ωB97M-V_chemical_potential_less_that_with_no_outer_waters_kJ_per_mol": -58.3}]}, {"species": "C₆H₄O₂²⁻", "spin": "singlet", "ωB97M-V_most_negative_donor's_charge_e": -0.92, "ωB97M-V_levels_eV": {"highest filled": -6.271, "lowest empty": 1.374}, "ωB97M-V_dipole_D": 12.17, "ωB97M-V_SMD_solvation_energy_kJ_per_mol": -926.7, "B3LYP-D4_zero_point_energy_kJ_per_mol": 218.0, "symmetry_number": 2, "searched": {"relaxations by the learned potential": 132, "constitutions ranked by DFT": 1, "forms that DFT began to relax": 3}, "its_clusters_with_outer_waters": [{"hydrogen_bonds_given_to_the_outer_waters": 0, "hydrogen_bonds_taken_from_them": 6, "ωB97M-V_charge_on_them_e": -0.68, "ωB97M-V_chemical_potential_less_that_with_no_outer_waters_kJ_per_mol": -67.7}, {"hydrogen_bonds_given_to_the_outer_waters": 0, "hydrogen_bonds_taken_from_them": 6, "ωB97M-V_charge_on_them_e": -0.68, "ωB97M-V_chemical_potential_less_that_with_no_outer_waters_kJ_per_mol": -67.4}, {"hydrogen_bonds_given_to_the_outer_waters": 0, "hydrogen_bonds_taken_from_them": 6, "ωB97M-V_charge_on_them_e": -0.65, "ωB97M-V_chemical_potential_less_that_with_no_outer_waters_kJ_per_mol": -65.4}]}, {"species": "[Co(C₆H₄O₂)₂]²⁻", "spin": "quartet", "spins_tried": ["quartet"], "ωB97M-V_⟨S²⟩": 3.757, "coordination_number": 4, "shape": "distorted tetrahedral", "bonds_to_the_centre": [{"donor": "phenolic O of C₆H₄O₂", "B3LYP-D4_lengths_Å": [1.986, 1.987, 1.987, 1.988], "ωB97M-V_bond_orders": [0.27, 0.26, 0.27, 0.26]}], "ωB97M-V_charges_e": {"Co": 1.35, "C₆H₄O₂, on average": -1.67}, "ωB97M-V_spin_on_the_centre": 2.73, "ωB97M-V_levels_eV": {"highest filled": -7.015, "lowest empty": 1.014}, "ωB97M-V_dipole_D": 0.06, "ωB97M-V_SMD_solvation_energy_kJ_per_mol": -694.6, "B3LYP-D4_zero_point_energy_kJ_per_mol": 451.1, "symmetry_number": 4, "searched": {"relaxations by the learned potential": 528, "constitutions ranked by DFT": 64, "forms that DFT began to relax": 18}, "other_forms": [{"form": "[Co(C₆H₄O₂)₂(H₂O)]²⁻", "spin": "quartet", "shape": "trigonal bipyramidal", "donors": {"phenolic O of C₆H₄O₂": 4, "H₂O": 1}, "free_energy_above_it_with_no_outer_waters_kJ_per_mol": {"ωB97M-V": 19.2, "PBE0-D3(BJ)": 21.3, "r²SCAN-D4": 16.7, "LC-ωPBE-D3(BJ)": 25.7}}, {"form": "[Co(C₆H₄O₂)(C₆H₅O₂)(OH)]²⁻", "spin": "quartet", "shape": "tetrahedral", "donors": {"phenolic O of C₆H₅O₂": 1, "phenolic O of C₆H₄O₂": 2, "OH": 1}, "the_ligands'_movable_protons_are_on": {"phenolic O": 1}, "free_energy_above_it_with_no_outer_waters_kJ_per_mol": {"ωB97M-V": 23.0, "PBE0-D3(BJ)": 21.6, "r²SCAN-D4": 19.3, "LC-ωPBE-D3(BJ)": 24.3}}], "B3LYP-D4_harmonic_wavenumbers_cm⁻¹": "26 29 33 100 103 170 187 190 266 270 310 311 323 472 472 503 505 525 526 584 585 615 615 619 622 751 751 760 762 794 796 861 863 870 870 931 931 972 972 1041 1042 1105 1105 1140 1140 1224 1224 1274 1283 1284 1284 1355 1356 1469 1469 1508 1511 1607 1607 1615 1615 3153 3153 3158 3158 3168 3168 3182 3182", "B3LYP-D4_atoms_Å": "Co 0.000 0.000 0.000; O 0.116 -1.739 -0.955; C 0.600 -1.539 -2.190; C 0.810 -2.580 -3.107; C 1.316 -2.321 -4.392; C 1.619 -1.011 -4.771; C 1.417 0.045 -3.867; C 0.912 -0.193 -2.580; O 0.705 0.784 -1.684; H 0.570 -3.603 -2.799; H 1.473 -3.149 -5.089; H 2.013 -0.802 -5.770; H 1.651 1.075 -4.154; O 0.855 0.363 1.755; C -0.068 0.813 2.618; C 0.231 1.159 3.945; C -0.771 1.624 4.814; C -2.087 1.746 4.359; C -2.405 1.405 3.034; C -1.419 0.941 2.151; O -1.677 0.608 0.877; H 1.264 1.060 4.291; H -0.515 1.888 5.844; H -2.872 2.106 5.030; H -3.433 1.498 2.668", "forms_compared_with_outer_waters": {"about": "Each is from its own search, and as DFT left it. Their free energies are by ωB97M-V and the learned potential's vibrations, and are unsure by about 10 kJ/mol. ", "forms": [{"form": "[Co(C₆H₄O₂)₂]²⁻", "spin": "quartet", "shape": "tetrahedral", "donors": {"phenolic O of C₆H₄O₂": 4}, "free_energy_kJ_per_mol": 0}, {"form": "[Co(C₆H₄O₂)₂(H₂O)]²⁻", "spin": "quartet", "shape": "trigonal bipyramidal", "donors": {"phenolic O of C₆H₄O₂": 4, "H₂O": 1}, "free_energy_kJ_per_mol": 13}]}, "its_clusters_with_outer_waters": [{"hydrogen_bonds_given_to_the_outer_waters": 0, "hydrogen_bonds_taken_from_them": 8, "ωB97M-V_charge_on_them_e": -0.66, "B3LYP-D4_bonds_to_the_centre_Å": {"phenolic O of C₆H₄O₂": [1.983, 1.984, 1.988, 1.991]}, "ωB97M-V_chemical_potential_less_that_with_no_outer_waters_kJ_per_mol": -59.9}], "the_first_cluster's_B3LYP-D4_atoms_Å": "Co 0.000 0.000 0.000; O -0.152 -1.618 -1.144; C 0.537 -1.431 -2.294; C 0.661 -2.425 -3.272; C 1.390 -2.177 -4.445; C 1.998 -0.933 -4.642; C 1.879 0.071 -3.669; C 1.154 -0.163 -2.494; O 0.995 0.770 -1.532; H 0.181 -3.393 -3.104; H 1.481 -2.960 -5.202; H 2.568 -0.737 -5.554; H 2.348 1.049 -3.812; O 0.727 -0.095 1.843; C -0.092 0.552 2.697; C 0.183 0.676 4.065; C -0.705 1.362 4.907; C -1.871 1.930 4.384; C -2.157 1.814 3.016; C -1.280 1.131 2.165; O -1.514 0.983 0.841; H 1.098 0.228 4.461; H -0.480 1.450 5.973; H -2.564 2.466 5.038; H -3.066 2.251 2.594; O 2.798 2.315 -0.250; H 2.208 1.753 -0.813; H 3.116 1.696 0.450; O -0.409 2.914 -2.499; H -1.075 3.074 -1.794; H 0.119 2.154 -2.155; O 3.343 0.602 1.852; H 3.772 -0.265 1.683; H 2.380 0.371 1.912; O 0.378 -3.888 0.246; H 0.224 -3.078 -0.304; H -0.531 -4.139 0.532; O -3.617 -0.703 0.643; H -3.375 -1.309 -0.092; H -2.888 -0.032 0.655; O -2.264 3.223 -0.398; H -1.936 3.943 0.160; H -2.007 2.391 0.089; O -2.681 -2.225 2.713; H -3.080 -1.636 2.020; H -3.372 -2.333 3.382; O -2.649 -2.509 -1.250; H -1.703 -2.184 -1.300; H -2.947 -2.621 -2.164; O 4.160 -2.060 1.423; H 3.267 -2.338 1.764; H 4.795 -2.410 2.065; O 1.648 -2.597 2.312; H 1.279 -1.683 2.212; H 1.190 -3.119 1.608; O 0.929 3.636 1.342; H 1.577 3.160 0.769; H 0.450 2.934 1.810; O -2.323 -4.300 0.878; H -2.548 -3.786 0.071; H -2.461 -3.652 1.607"}], "run_times": ["a search by a learned potential (OrbMol-v2, with a cheap continuum), with single points by B3LYP-D4 in C-PCM water in PySCF, 4 runs (3 to 28 atoms): 18 to 1,693 s each on 8 vCPUs (AMD EPYC, Intel Xeon).", "relaxation of the likeliest forms by B3LYP-D4 in C-PCM water, in PySCF, 6 runs (25 to 34 atoms): 1,427 to 4,639 s each on 16 vCPUs (AMD EPYC).", "a search by a learned potential (OrbMol-v2, with a cheap continuum), with single points and forces by B3LYP-D4 in C-PCM water in PySCF, 2 runs (28 atoms): 1,813 to 2,053 s each on 8 vCPUs (AMD EPYC, Intel Xeon).", "relaxation of the likeliest forms by B3LYP-D4 in C-PCM water, in PySCF, 2 runs (3 to 12 atoms): 17 to 85 s each on 4 vCPUs (AMD EPYC).", "vibrations by B3LYP-D4 in C-PCM water, in PySCF, 2 runs (3 to 12 atoms): 5 to 221 s each on 4 vCPUs (AMD EPYC).", "def2-TZVPD single points in PySCF, in four functionals in SMD water, and in ωB97M-V also in C-PCM and a vacuum, 9 runs (3 to 25 atoms): 11 to 2,126 s each on 4 vCPUs (AMD EPYC, Intel Xeon).", "def2-TZVPD single points in PySCF, in four functionals in SMD water, and in ωB97M-V also in C-PCM and a vacuum, 8 runs (25 to 31 atoms): 1,001 to 2,267 s each on 8 vCPUs (AMD EPYC, Intel Xeon).", "vibrations by B3LYP-D4 in C-PCM water, in PySCF, 5 runs (22 to 25 atoms): 734 to 1,325 s each on 16 vCPUs (AMD EPYC).", "relaxation of the likeliest forms by B3LYP-D4 in C-PCM water, in PySCF (22 atoms): 512 s on 8 vCPUs (AMD EPYC).", "a search of outer waters by a learned potential (OrbMol-v2, with a cheap continuum), 7 runs (48 to 64 atoms): 810 to 2,085 s each on 32 vCPUs (AMD EPYC, Intel Xeon).", "relaxation with outer waters by B3LYP-D4 in C-PCM water, in PySCF, 6 runs (58 to 64 atoms): 1,614 to 2,816 s each on 32 vCPUs (AMD EPYC, Intel Xeon).", "def2-TZVPD single points in PySCF, in three functionals in SMD water, 3 runs (58 to 61 atoms): 1,514 to 2,839 s each on 32 vCPUs (AMD EPYC, Intel Xeon).", "vibrations with outer waters by B3LYP-D4 in C-PCM water, in PySCF, 16 runs (48 to 61 atoms): 985 to 5,200 s each on 32 vCPUs (AMD EPYC, Intel Xeon).", "relaxation with outer waters by B3LYP-D4 in C-PCM water, in PySCF, 3 runs (48 atoms): 545 to 1,096 s each on 16 vCPUs (AMD EPYC).", "def2-TZVPD single points in PySCF, in three functionals in SMD water, 3 runs (48 atoms): 778 to 1,150 s each on 16 vCPUs (AMD EPYC, Intel Xeon).", "a search by a learned potential (OrbMol-v2, with a cheap continuum), with single points and forces by B3LYP-D4 in C-PCM water in PySCF (37 atoms): 3,074 s on 16 vCPUs (AMD EPYC).", "a search by a learned potential (OrbMol-v2, with a cheap continuum and a closed-shell stand-in for the centre), with single points and forces by B3LYP-D4 in C-PCM water in PySCF (37 atoms): 3,313 s on 16 vCPUs (AMD EPYC).", "vibrations by B3LYP-D4 in C-PCM water, in PySCF, 2 runs (28 atoms): 811 to 1,484 s each on 32 vCPUs (AMD EPYC, Intel Xeon).", "a search for forms with more bound waters by a learned potential (OrbMol-v2, with a cheap continuum), with single points by B3LYP-D4 in C-PCM water in PySCF (31 atoms): 179 s on 16 vCPUs (AMD EPYC).", "a search of outer waters by a learned potential (OrbMol-v2, with a cheap continuum), with a closed-shell stand-in for the centre, 2 runs (61 to 64 atoms): 1,083 to 1,925 s each on 32 vCPUs (AMD EPYC, Intel Xeon).", "def2-TZVPD single points in PySCF, in three functionals in SMD water (64 atoms): 1,697 s on 60 vCPUs (Intel Xeon)."]}